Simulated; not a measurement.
{"formula": "Lu4Zr3O12", "space_group": "P-1", "property": "spin–orbit splittings at the band edges", "method": {"name": "r²SCAN with spin–orbit coupling", "program": "dft", "known_error": "In our tests on 11 semiconductors with no atom heavier than tellurium, r²SCAN's split-off energies were typically 5% under the measured ones (in Carrier and Wei, arXiv:cond-mat/0403409), while its gaps are usually too narrow, and its spin splittings have had only one test against measurement (Sakano et al., arXiv:1205.3005)."}, "notes": ["The bands, and so the gap, were made self-consistent with spin–orbit coupling, with no atom moved.", "The crystal has an inversion, which with time reversal keeps every level twofold, so no band's spins are split.", "r²SCAN puts lutetium's filled 4f level too high, so it may form the valence top here or mix into it, where a real crystal's doesn't.", "Coordinates of k are in the reciprocal axes of the conventional cell.", "The remaining notes are on the crystal's structure and ground state.", "The gap in r²SCAN is typically 20 to 30% too narrow, by our tests."], "structure": {"cell": {"a": 6.267, "b": 6.287, "c": 6.432, "alpha": 99.78, "beta": 98.94, "gamma": 99.42}, "sites": [["Lu", "2i", 0.307, 0.1355, 0.6108], ["Lu", "2i", 0.3892, 0.6984, 0.865], ["Zr", "1a", 0, 0, 0], ["Zr", "2i", 0.1498, 0.6048, 0.3257], ["O", "2i", 0.0335, 0.6767, 0.8922], ["O", "2i", 0.0814, 0.9207, 0.3111], ["O", "2i", 0.1736, 0.4278, 0.5738], ["O", "2i", 0.3162, 0.0706, 0.9404], ["O", "2i", 0.4153, 0.5804, 0.1783], ["O", "2i", 0.416, 0.8132, 0.5683]], "relaxed_in": "r²SCAN", "starting_structure": "a calculated one from the Materials Project"}, "values": {"r²SCAN_gap_without_the_coupling_eV": 4.59, "r²SCAN_gap_with_the_coupling_eV": 4.45, "valence_top_at": "near k = (0.42, 0.13, 0.29)", "conduction_bottom_at": "zone-boundary point k = (0.5, 0, 0)", "valence_spin_splitting_meV": 0, "valence_spin_splitting_coefficient_α_eV_Å": 0, "conduction_spin_splitting_meV": 0, "conduction_spin_splitting_coefficient_α_eV_Å": 0}, "ground_state": {"method": "r²SCAN", "program": "dft", "energy_above_hull_meV_per_atom": 0, "magnetic_order": "none"}, "notes_on_the_results": {"notes": ["Without the coupling, neither edge is a threefold level that lies clear of the other bands, so no split-off energy is given."]}, "run_times": {"this_property": ["r²SCAN+SOC single point with band energies (19 atoms, 48 k-points, with a search for the band edges over many further k-points): 30 s on 16 vCPUs (AMD EPYC)."]}}